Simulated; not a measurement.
{"property": "capture of carriers at a defect's level", "host": "4H-SiC", "formula": "SiC", "space_group": "P6_3mc", "defect": "Ge on a site of Si next to a vacancy of C", "symbol": "Ge_Si–v_C", "level": "(-1/-2)", "lies_on": "the hexagonal site of Si and the quasi-cubic site of C", "series": ["Capture at the levels of Ge_Si–v_C in 4H-SiC", "Capture at the (-1/-2) level of Ge_Si in 4H-SiC, alone and with a neighbouring defect", "Capture at the (-1/-2) level of v_C in 4H-SiC, alone and with a neighbouring defect"], "method": "Every value is calculated by DFT, and not measured, in our plane-wave PAW DFT code. Each is under its method's name: the screened hybrid HSE06; DD-r²SCAN, which is r²SCAN with a share of 1/ε∞ = 0.151 of unscreened exact exchange; the middle-range hybrid HISS; or plain r²SCAN, whose gap is too narrow. The cell has 160 sites, on r²SCAN's lattice, with a shifted 2×2×2 k-mesh and smooth cutoffs centred on 390 eV (HSE06, DD-r²SCAN, HISS and r²SCAN). Each charge's start came from a search of many sites, shapes and spins in r²SCAN and HSE06, on an earlier build. HSE06 relaxed those starts. To find two states that a downhill path joins, one charge's structure is then given the other charge and relaxed. Each method relaxed both states at those spins, and followed each along the line through the minima, with closed shells kept unpolarised. Lower electronic states were searched for at both minima's structures, and not at the other points. The points take a looser SCF tolerance than the default, which moved a test's energy by under 0.2 meV. Where the carrier leaves its orbital on the defect, the difference of the two curves is extended as a straight line. Levels have Kumagai and Oba's correction (Phys. Rev. B 89, 195205), and count from that method's own band edges. The ions beyond the cell are added, as a second vibration that a point charge displaces, to the relaxation energies, Huang–Rhys factors, light, barriers and cross-sections. Cross-sections follow Alkauskas, Yan and Van de Walle (Phys. Rev. B 90, 075202), on each method's anharmonic curves. All take HSE06's electron–phonon coupling with the bands within 26 meV of the edge, uncorrected for the cell's charge, and a point charge's Sommerfeld factor at HSE06's harmonic mean mass. That analysis is by our own code. There is no spin–orbit coupling, dispersion term, vibrational entropy or narrowing of the gap by vibrations.", "lab_check": {"result": "This kind missed most of the marks that were set before it was compared with measurements. Only its levels passed. The figures are HSE06's, mostly for Si, Ge and GaN, and no gate oxide or silicon nitride was checked.", "levels": "Passed in HSE06 and DD-r²SCAN, and missed in the other two. 55 of 57 were found, and missed by 0.13 eV on average (10% of the gap), and by up to 0.67. DD-r²SCAN's missed by 0.13, HISS's by 0.18 and r²SCAN's by 0.28. Differences within a host missed by 0.14 eV, which is 90% of their mean size, though those over 0.2 eV had the right sign in 93% of pairs. The only three in oxides (Ga₂O₃ and ZnO) were all about 0.4 eV too shallow (34 to 71% of their depth). HSE06's gaps of GaN and AlN are 8% too narrow, and the other hybrids' 5 to 16% too wide. Oxides' gaps may be further off.", "relaxation_energies": "Missed. 20 were too large by 0.17 eV on average (53% of the measured mean), as an offset and not a factor, and the other hybrids' were larger still. In GaN about 0.07 eV of that comes from how the measured ones are defined. Changes within a host were good to 28%, and those over 0.1 eV had the right sign in 96% of pairs. Ten phonon energies were 37% too low, largely as they leave out the ions beyond the cell.", "light": "Missed. All 16 energies were too low, by 0.45 eV on average (17%; DD-r²SCAN's missed by 12% and HISS's by 11%) and by up to 1.3 in ZnO, though changes over 0.2 eV within a host all had the right sign. Ten widths in GaN were within 11% on average, but their order was unreliable.", "cross_sections": "Missed badly. 30 of 44 got a value. The 16 that release under three times their relaxation energy were off by a median factor of 10, and by up to 10⁵. The other 14 were off by a median factor of about 6,000, and by up to 10¹⁰ or more, nearly all too low, as were all 7 at attractive centres.", "barriers": "Missed. The cross-sections' own had a value for only 11, which missed by 0.02 eV on average, or as much as their size. Of the 16 classical barriers on the curves, 8 were under 0.1 eV, and the rest were 0.12 to 2.3 eV. So a high barrier or a small cross-section here doesn't show that the real capture is slow."}, "known_error": "A random sample, of 69 levels of 25 defects, was repeated in HSE06 in a cell about twice as large, at one k-point. In gaps over 2 eV the levels moved by 0.3% of the gap on average, the relaxation energies by 1.5% of their mean and the barriers by 5% of theirs. In narrower gaps those were 1.3%, 7% and 27%, the last mostly in a few cases. Cross-sections typically moved under twofold, but at worst by over 10⁵ (in Ge). By the later, fuller set of those repeats, about one in nine distances between the minima, and one in seven Huang–Rhys factors, moved by 10% or more. Searching 26 crossings in all coordinates changed their barriers by about 20% of their mean, and lowered 5 by over 0.1 eV. In a small cell, VASP's HSE06 repeated 172 sums of the two relaxation energies to 0.3% of their mean in the wider gaps, and to 0.5% in the narrower. In one more it ended in another electronic state, and was 55% higher. A barrier that rests on an extended curve is rough. Searching 61 defects again, with three times the random moves, found a lower state at 7 of their 183 stable charges (4%).", "definitions": "Q is the mass-weighted distance along the straight line from the higher charge's minimum (x = 0) to the lower's (x = 1). A charge's relaxation energy is its energy at the other's structure above its own minimum. Its phonon energy is from the cell's curvature along Q about that minimum, and its Huang–Rhys factor counts the phonons in its relaxation. A barrier on the curves is the least classical energy at which the two states meet, with the carrier at its band's edge. Tunnelling or a crossing off the line can make a real activation energy far lower, and a repulsive centre's field adds to it. Marcus's is (released − λ)²/4λ, for the mean relaxation energy λ, where the two are within twofold. A capture is inverted if it releases more than the final charge's relaxation energy. Light's energies are vertical ones, between the level and that band's edge. They're given where they lie in the gap and both charges keep the carrier on the defect, and don't show that it glows. A width is at half height, for a Gaussian. It takes one vibration along the line for all those in the cell, and so is narrower than they would give wherever soft and stiff ones both take part. A cross-section is for direct capture by many phonons alone, into one final structure, and is the coefficient over √(3kT/m), with the density-of-states mass. It leaves out capture through excited or hydrogen-like states, other vibrations, Auger capture and light, so a real one can be far larger. The carrier is taken to be in its band, though many oxides trap holes by themselves. A host's atom between the sites, with an empty site beside it, has sometimes just swung aside by about 1 Å, with its bonds whole. A small v is a vacancy.", "band_gap_eV": {"HSE06": 3.14, "DD-r²SCAN": 3.5, "HISS": 3.68, "r²SCAN": 2.61}, "level_above_valence_band_eV": {"HSE06": 2.75, "DD-r²SCAN": 2.92, "HISS": 3.12, "r²SCAN": 2.36}, "distance_between_the_minima_u½Å": {"HSE06": 2.87, "DD-r²SCAN": 2.77, "HISS": 3.08, "r²SCAN": 2.63}, "longest_move_of_an_atom_Å": {"HSE06": 0.38, "DD-r²SCAN": 0.37, "HISS": 0.42, "r²SCAN": 0.35}, "part_of_each_relaxation_energy_from_ions_beyond_the_cell_eV": 0.09, "states": [{"charge": -1, "net_spin_μB": 1, "structure_in_HSE06": "One Ge lies on a 4-fold site of Si, with 3 C at 1.98 to 2.04 Å. A 4-fold site of C is empty, 1.78 Å from the Ge. Of the host's other atoms, these have drawn together: Si–Si from 3.08 to 2.55 Å.", "relaxation_energy_eV": {"HSE06": 0.61, "DD-r²SCAN": 0.64, "HISS": 0.7, "r²SCAN": 0.57}, "phonon_energy_meV": {"HSE06": 25, "DD-r²SCAN": 25, "HISS": 26, "r²SCAN": 25}, "Huang_Rhys_factor": {"HSE06": 22.0, "DD-r²SCAN": 23.0, "HISS": 25.0, "r²SCAN": 20.0}}, {"charge": -2, "net_spin_μB": 0, "structure_in_HSE06": "One Ge lies on a 4-fold site of Si, with 3 C at 1.99 to 2.03 Å and 1 Si at 2.57 Å. A 4-fold site of C is empty, 1.80 Å from the Ge. Of the host's other atoms, these have drawn together: Si–Si from 3.08 to 2.47 Å and Si–Si from 3.08 to 2.48 Å.", "relaxation_energy_eV": {"HSE06": 0.7, "DD-r²SCAN": 0.73, "HISS": 0.8, "r²SCAN": 0.66}, "phonon_energy_meV": {"HSE06": 33, "DD-r²SCAN": 35, "HISS": 35, "r²SCAN": 34}, "Huang_Rhys_factor": {"HSE06": 19.0, "DD-r²SCAN": 19.0, "HISS": 21.0, "r²SCAN": 18.0}}], "electron_capture": {"reaction": "Ge_Si–v_C(-1) + e⁻ → Ge_Si–v_C(-2)", "centre": "repulsive", "energy_released_eV": {"HSE06": 0.39, "DD-r²SCAN": 0.59, "HISS": 0.56, "r²SCAN": 0.24}, "barrier_on_the_curves_eV": {"HSE06": 0.04, "DD-r²SCAN": 0.01, "HISS": 0.02, "r²SCAN": 0.07}, "Marcus's_barrier_eV": {"HSE06": 0.03, "DD-r²SCAN": 0.0, "HISS": 0.01, "r²SCAN": 0.06}, "absorbed_light_that_frees_the_carrier_eV": {"HSE06": 1.0, "DD-r²SCAN": 1.22, "HISS": 1.27, "r²SCAN": 0.82}, "doubts_on_the_cross_section": "With the coupling at Ge_Si–v_C(-1) instead, HSE06 gives 1.6e-17 cm².", "direct_multiphonon_cross_section_at_300_K_cm²": {"HSE06": 2.7e-19, "DD-r²SCAN": 1e-18, "HISS": 6.8e-19, "r²SCAN": 5.6e-20}, "its_range_among_the_hybrids_in_decades": 0.6, "in_HSE06": {"coupling_eV_per_u½Å": 0.0029, "coupling_taken_at": "Ge_Si–v_C(-2)", "Sommerfeld_factor_at_300_K": 0.014, "coefficient_at_300_K_cm³_per_s": 5.3e-12, "cross_section_cm²": {"150 K": 4.9e-20, "450 K": 5.5e-19}, "its_activation_energy_near_300_K_eV": 0.05}}, "hole_capture": {"reaction": "Ge_Si–v_C(-2) + h⁺ → Ge_Si–v_C(-1)", "centre": "attractive", "energy_released_eV": {"HSE06": 2.75, "DD-r²SCAN": 2.92, "HISS": 3.12, "r²SCAN": 2.36}, "barrier_rests_on_an_extended_curve_in": "HSE06, DD-r²SCAN and HISS", "barrier_on_the_curves_eV": {"HSE06": "over 2.5", "DD-r²SCAN": "over 2.5", "HISS": "over 2.5", "r²SCAN": "not found, as too few points count"}, "Marcus's_barrier_eV": {"HSE06": 1.69, "DD-r²SCAN": 1.83, "HISS": 1.87, "r²SCAN": 1.24}, "emitted_light_eV": {"HSE06": 2.14, "DD-r²SCAN": 2.28, "HISS": 2.41, "r²SCAN": 1.79}, "its_width_at_0_K_eV": {"HSE06": 0.34, "DD-r²SCAN": 0.35, "HISS": 0.36, "r²SCAN": 0.33}, "doubts_on_the_cross_section": "In HSE06 the capture releases over three times its relaxation energy, where one vibration gives far too little, and other routes usually take over. An attractive centre often captures much faster through its hydrogen-like states.", "direct_multiphonon_cross_section_at_300_K_cm²": {"HSE06": "under 1e-24", "DD-r²SCAN": "under 1e-24", "HISS": "under 1e-24"}, "in_HSE06": {"coupling_eV_per_u½Å": 0.028, "coupling_taken_at": "Ge_Si–v_C(-1)", "Sommerfeld_factor_at_300_K": 27.0}}, "agreement_between_methods": {"the_level_lies": {"in the gap's upper half": "HSE06, DD-r²SCAN, HISS and r²SCAN"}, "the_lower_barrier_on_the_curves_is": {"the electron's": "HSE06, DD-r²SCAN and HISS"}, "the_electron's_capture_is": {"not inverted": "HSE06, DD-r²SCAN, HISS and r²SCAN"}, "the_hole's_capture_is": {"inverted": "HSE06, DD-r²SCAN, HISS and r²SCAN"}, "range_of_λ_among_the_hybrids_as_percent_of_its_mean": 14}, "atoms_in_HSE06": {"orbital_that_takes_the_carrier": "By Löwdin's projections at x = 0.5 and one k-point, which can make like atoms differ, it has 30% on Si3 (mostly p), 16% on Ge1 (mostly p), 7% on Si1 (mostly p), 5% on C5 (mostly p) and 5% on C3 (mostly p), and 6% on the half of the atoms that is furthest from the defect.", "bonds_and_near_distances_that_change_most_Å_from_-1_to_-2": ["Si3–Si1 2.950 → 2.479", "Si1–Ge1 2.885 → 2.574", "C5–Si1 1.918 → 2.116", "Si3–Ge1 2.927 → 3.057", "Si1–C7 1.908 → 2.037", "Si1–C4 2.045 → 2.127", "Si3–C6 1.903 → 1.980", "Si2–Ge1 3.029 → 3.054"], "shortest_distances_between_a_vacancy's_neighbours_Å": ["Si–Si 2.55 → 2.47 (3.08 in the perfect crystal)", "Si–Si 2.95 → 2.48 (3.08 in the perfect crystal)", "Si–Ge 2.88 → 2.57 (3.08 in the perfect crystal)", "Si–Ge 2.93 → 3.06 (3.08 in the perfect crystal)", "Si–Ge 3.03 → 3.05 (3.08 in the perfect crystal)", "Si–Si 3.10 → 3.11 (3.08 in the perfect crystal)"], "columns": "atom | place at x = 0, in Å from the defect's middle | move to x = 1, in Å | moments at x = 0 and 1, in μB | Bader charges likewise", "nearest_atoms": ["Ge1 | -0.02 0.83 0.33 | 0.14 0.02 0.00 | 0.15 0.00 | 0.91 0.81", "Si1 | 1.42 -1.65 0.03 | -0.35 0.12 0.03 | 0.08 0.00 | 1.99 1.91", "Si2 | 0.22 -0.95 -2.11 | -0.04 0.03 -0.06 | 0.06 0.00 | 1.97 1.75", "Si3 | -1.51 -1.69 0.35 | 0.14 -0.13 0.02 | 0.26 0.00 | 1.98 1.73", "C1 | 0.01 0.98 2.31 | 0.01 0.01 0.01 | 0.01 0.00 | -2.59 -2.61", "C2 | -1.58 1.88 -0.33 | 0.05 -0.03 0.00 | 0.01 0.00 | -2.58 -2.57", "C3 | 1.60 1.87 -0.35 | 0.04 0.06 -0.01 | 0.06 0.00 | -2.57 -2.61", "C4 | 1.49 -1.68 2.08 | 0.00 0.00 0.07 | 0.00 0.00 | -2.75 -2.75", "C5 | 3.10 -0.81 -0.36 | -0.09 0.02 0.01 | 0.02 0.00 | -2.85 -2.76", "C6 | -3.07 -0.82 -0.31 | 0.11 -0.04 0.00 | 0.02 0.00 | -2.85 -2.81", "C7 | 1.55 -3.52 -0.36 | -0.05 0.04 0.00 | 0.01 0.00 | -2.86 -2.81"]}, "curves_in_HSE06": {"columns": "x | Q in u½Å | the cell's energy in eV above its own minimum, of Ge_Si–v_C(-1) | of Ge_Si–v_C(-2). Brackets mark a point that the curve leaves out, as one charge's electrons are changing their state there or before it, and a dash one that wasn't obtained.", "points": ["-1.59 | -4.58 | 2.600 | (3.770)", "-1.22 | -3.50 | 1.415 | (2.605)", "-0.86 | -2.47 | 0.637 | (1.764)", "-0.53 | -1.52 | 0.211 | 1.201", "0.00 | 0.00 | 0.000 | 0.608", "0.25 | 0.72 | 0.033 | 0.393", "0.50 | 1.44 | 0.123 | 0.204", "0.75 | 2.15 | 0.277 | 0.060", "1.00 | 2.87 | 0.519 | 0.000", "1.40 | 4.02 | (0.987) | 0.217", "1.65 | 4.72 | – | 0.635", "1.92 | 5.50 | – | 1.432", "2.18 | 6.26 | – | 2.631"]}, "host_crystal": {"primitive_cell_Å": ["3.0779 0.0000 0.0000", "-1.5390 2.6655 0.0000", "0.0000 0.0000 10.0772"], "supercell_matrix": [[0, 4, 0], [2, -1, -1], [-5, -2, 0]], "nearest_image_Å": 12.3, "means_over_directions_in_r²SCAN": {"optical_permittivity": 6.64, "static_permittivity": 10.0, "mean_longitudinal_optical_phonon_meV": 121}, "masses_of_one_band_and_valley_in_HSE06": {"electron": {"density_of_states": 0.35, "harmonic_mean": 0.34}, "hole": {"density_of_states": 1.6, "harmonic_mean": 0.68}}}, "run_times": ["HSE06 relaxation and search for lower electronic states in our DFT code, 3 runs (159 atoms): 21 to 32 s each on one H100.", "HSE06 in our DFT code: both charges' relaxations, the points of both curves, and the searches for lower electronic states (159 atoms): 169 s on one H100.", "HSE06 relaxation of the perfect supercell, and band edges in the primitive cell, in our DFT code (160 atoms): 12 s on one H200.", "HSE06 electron–phonon couplings with the band edges in our DFT code (159 atoms): 106 s on one H100.", "DD-r²SCAN in our DFT code: both charges' relaxations, the points of both curves, and the searches for lower electronic states (159 atoms): 234 s on one H100.", "DD-r²SCAN relaxation of the perfect supercell, and band edges in the primitive cell, in our DFT code (160 atoms): 15 s on one H100.", "HISS in our DFT code: both charges' relaxations, the points of both curves, and the searches for lower electronic states (159 atoms): 213 s on one H100.", "HISS relaxation of the perfect supercell, and band edges in the primitive cell, in our DFT code (160 atoms): 33 s on one H200.", "r²SCAN in our DFT code: both charges' relaxations, the points of both curves, and the searches for lower electronic states (159 atoms): 898 s on 32 vCPUs (AMD EPYC 9755).", "r²SCAN relaxation of the perfect supercell, and band edges in the primitive cell, in our DFT code (160 atoms): 17 s on 32 vCPUs (AMD EPYC)."]}